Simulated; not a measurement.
{"material": "amorphous Ti₀.₈La₀.₂O₁.₃₈N₀.₃₅ on 4H-SiC", "family": "amorphous insulators on GaN and silicon carbide", "design": {"channel": "4H-SiC", "host": "Ti", "guest": "La", "share": 0.2, "nitrogen": 0.2}, "what": "one cell of amorphous Ti₀.₈La₀.₂O₁.₃₈N₀.₃₅", "formula": "La8Ti32N14O55", "method": "Quenched from the melt with the learned potential PET-MAD, which also gave the vibrations, and relaxed with its cell in r²SCAN (our DFT code). The gap with vibrations is from one snapshot, so its difference from the gap at rest is noisy. A gap is at Γ. It passes over one filled level for every 20 anions, and up to as many empty ones that are spread over fewer than ten atoms. The optical permittivity is from r²SCAN in VASP.", "check_against_measurements": {"summary": "Barriers for holes were compared with 18 photoemission values from three groups, mostly of simple oxides on GaN. A change of insulator within one group's values was 0.63 eV off, against 1.03 eV for predicting no change, but among the metal oxides alone it was hardly better than predicting no change. Barriers for electrons failed the same check (1.6 eV off, no better than no change), and oxynitrides, the interface's own dipole and the other properties are unchecked.", "properties": {"barrier for holes": {"bar": "missed, with an error in a change of 0.63 eV, where 0.5 was allowed and predicting no change gives 1.03", "least_change_taken_as_resolved": "0.65 eV"}}, "failed": {"barrier for electrons": "an error in a change of 1.63 eV, against a bar of 0.50 and 1.60 for predicting no change"}}, "known_limit": "Against 12 measured cases on GaN and SiC, ten of this method's conduction edges were within about 0.8 eV, as often high as low. MgO's was about 3 eV too low, and that of an oxide of Al and Ti 1.5 eV too high. So a change in the barrier for electrons between insulators was no better than predicting none.", "caveats": ["By our own rule, a cell is partly crystallised if its cations' strongest Bragg peak is over half a perfect crystal's. Glassy ones have 0.15 to 0.4 of it, and some lie between.", "The hybrid's gaps of these glasses can miss those of real films by about 2 eV either way. Silica's is 9.9 eV against a measured 8.9 (Afanas'ev and Stesmans, 2000), and MgO's barriers on GaN are 2.3 eV for holes and 0.1 for electrons, against a measured 1.2 and 2.8 (Supardan and colleagues, 2019)."], "quench_ps": 13.8, "partly_crystallised": false, "gap_ev": {"r2scan": 2.635, "hse06": 3.604, "dielectric_dependent_pbe0": 3.864, "dielectric_dependent_pbe0_with_vibrations": 3.909}, "cations": {"La": {"anions_around": 7.125, "median_bond_angstrom": 2.523}, "Ti": {"anions_around": 5.281, "median_bond_angstrom": 1.928}}, "largest_force_left_ev_angstrom": 0.047, "structure_from_learned_potential": {"lattice_angstrom": [[11.299, 0.0, 0.0], [0.0, 11.299, 0.0], [0.0, 0.0, 11.299]], "sites_fractional": [["Ti", 0.6734, 0.0845, 0.1365], ["O", 0.1267, 0.1345, 0.988], ["N", 0.8701, 0.3618, 0.513], ["Ti", 0.8073, 0.0343, 0.5569], ["Ti", 0.5527, 0.8608, 0.1596], ["Ti", 0.213, 0.5331, 0.0304], ["O", 0.6658, 0.9226, 0.052], ["Ti", 0.1123, 0.5149, 0.349], ["Ti", 0.7434, 0.3606, 0.1205], ["O", 0.7835, 0.01, 0.2319], ["La", 0.6814, 0.5887, 0.8087], ["N", 0.2807, 0.6562, 0.1356], ["O", 0.0633, 0.9315, 0.8534], ["Ti", 0.5654, 0.3259, 0.9614], ["Ti", 0.9268, 0.8045, 0.4147], ["Ti", 0.5933, 0.8745, 0.6985], ["Ti", 0.7713, 0.8346, 0.9444], ["O", 0.7897, 0.6834, 0.411], ["Ti", 0.0265, 0.5834, 0.8394], ["O", 0.8277, 0.2824, 0.759], ["O", 0.9619, 0.0045, 0.6357], ["O", 0.3861, 0.8724, 0.1312], ["O", 0.4688, 0.6487, 0.4275], ["Ti", 0.3363, 0.6713, 0.765], ["O", 0.5305, 0.2303, 0.6977], ["O", 0.1317, 0.1476, 0.4919], ["La", 0.3225, 0.2553, 0.3943], ["O", 0.4146, 0.1016, 0.5105], ["O", 0.9027, 0.8851, 0.0264], ["N", 0.7438, 0.2322, 0.2445], ["N", 0.0653, 0.6594, 0.9856], ["O", 0.4771, 0.6095, 0.731], ["O", 0.1957, 0.6365, 0.4401], ["O", 0.9002, 0.1331, 0.4511], ["Ti", 0.3075, 0.93, 0.7667], ["O", 0.3344, 0.5941, 0.9195], ["O", 0.5295, 0.0406, 0.1847], ["N", 0.7896, 0.9033, 0.4634], ["O", 0.1943, 0.9745, 0.6528], ["Ti", 0.1203, 0.6576, 0.6033], ["O", 0.8822, 0.5156, 0.8244], ["O", 0.045, 0.3085, 0.6595], ["N", 0.2729, 0.5474, 0.6583], ["Ti", 0.3969, 0.1806, 0.7869], ["Ti", 0.9906, 0.8508, 0.717], ["O", 0.3496, 0.8016, 0.6518], ["N", 0.4495, 0.9993, 0.7081], ["Ti", 0.136, 0.8023, 0.9338], ["O", 0.2666, 0.3952, 0.0669], ["La", 0.1938, 0.8161, 0.2579], ["O", 0.862, 0.8047, 0.7912], ["O", 0.5321, 0.7038, 0.0885], ["La", 0.3271, 0.0725, 0.0673], ["O", 0.7691, 0.687, 0.9878], ["O", 0.7547, 0.5027, 0.1847], ["Ti", 0.5619, 0.1074, 0.6043], ["N", 0.3047, 0.8164, 0.893], ["O", 0.7156, 0.4007, 0.9462], ["O", 0.1422, 0.3804, 0.4362], ["O", 0.2805, 0.0745, 0.8447], ["N", 0.6821, 0.1915, 0.0018], ["O", 0.2576, 0.1736, 0.2204], ["Ti", 0.6666, 0.7914, 0.4541], ["O", 0.5301, 0.8995, 0.5026], ["O", 0.4432, 0.2064, 0.9383], ["O", 0.779, 0.5286, 0.6253], ["O", 0.2536, 0.9255, 0.4322], ["O", 0.5247, 0.42, 0.8312], ["Ti", 0.1667, 0.4155, 0.7159], ["Ti", 0.3564, 0.5558, 0.4752], ["Ti", 0.819, 0.2437, 0.921], ["Ti", 0.6662, 0.2854, 0.3882], ["N", 0.1158, 0.7253, 0.7601], ["O", 0.6045, 0.7958, 0.2927], ["La", 0.0964, 0.285, 0.1283], ["Ti", 0.4195, 0.4367, 0.7025], ["O", 0.8931, 0.3207, 0.0501], ["La", 0.911, 0.6314, 0.1384], ["O", 0.0903, 0.5021, 0.1866], ["Ti", 0.0059, 0.2757, 0.464], ["O", 0.5217, 0.2817, 0.3451], ["O", 0.4465, 0.4263, 0.5482], ["O", 0.3382, 0.4731, 0.3399], ["La", 0.0832, 0.1345, 0.7763], ["Ti", 0.383, 0.9412, 0.5362], ["O", 0.0337, 0.5305, 0.6517], ["Ti", 0.8076, 0.5137, 0.4673], ["O", 0.0009, 0.7451, 0.2777], ["N", 0.1269, 0.4543, 0.8678], ["O", 0.6267, 0.8111, 0.8408], ["O", 0.9643, 0.5381, 0.3901], ["O", 0.9878, 0.0922, 0.1649], ["O", 0.9132, 0.1096, 0.9143], ["O", 0.5621, 0.3817, 0.1106], ["Ti", 0.8797, 0.1264, 0.2866], ["O", 0.0222, 0.9436, 0.376], ["O", 0.6792, 0.1551, 0.4969], ["O", 0.9836, 0.2735, 0.3053], ["Ti", 0.3792, 0.7237, 0.0316], ["Ti", 0.1097, 0.9921, 0.503], ["La", 0.5309, 0.5476, 0.2494], ["N", 0.6867, 0.0078, 0.6736], ["N", 0.3, 0.3084, 0.7342], ["O", 0.6531, 0.7468, 0.612], ["Ti", 0.0091, 0.0154, 0.0267], ["O", 0.6733, 0.4539, 0.3994], ["N", 0.0164, 0.7817, 0.5536], ["O", 0.1419, 0.9075, 0.0711], ["Ti", 0.8935, 0.4036, 0.6769]]}, "structure_after_r2scan": {"lattice_angstrom": [[11.69, -0.018, -0.133], [-0.018, 11.375, 0.384], [-0.133, 0.384, 11.246]], "sites_fractional": [["Ti", 0.67, 0.1066, 0.1447], ["O", 0.136, 0.143, 0.9735], ["N", 0.9183, 0.3643, 0.5279], ["Ti", 0.7938, 0.0288, 0.552], ["Ti", 0.5566, 0.8572, 0.165], ["Ti", 0.2101, 0.5443, 0.0505], ["O", 0.6643, 0.8892, 0.055], ["Ti", 0.1192, 0.5044, 0.3462], ["Ti", 0.7448, 0.3674, 0.1154], ["O", 0.7951, 0.0274, 0.211], ["La", 0.7137, 0.5868, 0.7971], ["N", 0.276, 0.6678, 0.1422], ["O", 0.043, 0.9276, 0.8711], ["Ti", 0.5793, 0.3278, 0.9414], ["Ti", 0.9308, 0.805, 0.4206], ["Ti", 0.598, 0.8461, 0.6883], ["Ti", 0.7653, 0.8162, 0.9537], ["O", 0.8137, 0.6797, 0.4205], ["Ti", 0.0361, 0.5883, 0.8553], ["O", 0.8713, 0.2774, 0.7712], ["O", 0.9254, 0.0026, 0.6543], ["O", 0.3869, 0.8802, 0.1279], ["O", 0.3657, 0.7485, 0.4145], ["Ti", 0.3351, 0.6911, 0.7791], ["O", 0.51, 0.1964, 0.6757], ["O", 0.1114, 0.1432, 0.5068], ["La", 0.3084, 0.2161, 0.3847], ["O", 0.419, 0.0579, 0.4785], ["O", 0.8989, 0.8657, 0.0457], ["N", 0.6983, 0.2434, 0.234], ["N", 0.0674, 0.6645, 0.9988], ["O", 0.4775, 0.6485, 0.75], ["O", 0.1645, 0.6323, 0.4537], ["O", 0.8794, 0.1393, 0.4508], ["Ti", 0.3002, 0.9394, 0.7467], ["O", 0.329, 0.6144, 0.9316], ["O", 0.5393, 0.0287, 0.181], ["N", 0.7934, 0.9023, 0.4548], ["O", 0.1518, 0.973, 0.6744], ["Ti", 0.1316, 0.6818, 0.6211], ["O", 0.9023, 0.5119, 0.8325], ["O", 0.0814, 0.3254, 0.6984], ["N", 0.2799, 0.5756, 0.6659], ["Ti", 0.3966, 0.2194, 0.7795], ["Ti", 0.9823, 0.8559, 0.7282], ["O", 0.2868, 0.8012, 0.6359], ["N", 0.4483, 0.9362, 0.6794], ["Ti", 0.1374, 0.8039, 0.9386], ["O", 0.2947, 0.4206, 0.1123], ["La", 0.2034, 0.8191, 0.2671], ["O", 0.8678, 0.7855, 0.801], ["O", 0.5131, 0.6975, 0.1042], ["La", 0.3186, 0.0696, 0.0425], ["O", 0.7734, 0.6682, 0.998], ["O", 0.7829, 0.4889, 0.1894], ["Ti", 0.5453, 0.0756, 0.5896], ["N", 0.3038, 0.8391, 0.8861], ["O", 0.7296, 0.3958, 0.9321], ["O", 0.1384, 0.3513, 0.3985], ["O", 0.2959, 0.095, 0.8024], ["N", 0.6772, 0.1878, 0.9895], ["O", 0.2572, 0.1625, 0.2062], ["Ti", 0.6858, 0.7812, 0.4531], ["O", 0.5438, 0.8623, 0.5017], ["O", 0.4441, 0.2254, 0.9343], ["O", 0.8101, 0.5178, 0.6222], ["O", 0.2351, 0.943, 0.4361], ["O", 0.5491, 0.4224, 0.7959], ["Ti", 0.1868, 0.4357, 0.7418], ["Ti", 0.3286, 0.602, 0.476], ["Ti", 0.8224, 0.2387, 0.9284], ["Ti", 0.6361, 0.2788, 0.3779], ["N", 0.1119, 0.7346, 0.7778], ["O", 0.6183, 0.7887, 0.299], ["La", 0.0956, 0.2739, 0.1171], ["Ti", 0.4349, 0.4893, 0.6917], ["O", 0.8893, 0.3029, 0.0583], ["La", 0.9188, 0.6365, 0.1573], ["O", 0.0971, 0.5012, 0.1822], ["Ti", 0.0012, 0.2586, 0.4462], ["O", 0.4865, 0.3124, 0.3428], ["O", 0.4617, 0.5188, 0.5382], ["O", 0.3052, 0.505, 0.3572], ["La", 0.0578, 0.1346, 0.7772], ["Ti", 0.3918, 0.8903, 0.5149], ["O", 0.0554, 0.5434, 0.6722], ["Ti", 0.8287, 0.4959, 0.4632], ["O", 0.0087, 0.7613, 0.2897], ["N", 0.1466, 0.4683, 0.897], ["O", 0.6454, 0.7941, 0.8382], ["O", 0.9675, 0.5251, 0.3647], ["O", 0.0143, 0.069, 0.1674], ["O", 0.9094, 0.0999, 0.9351], ["O", 0.5706, 0.3977, 0.0795], ["Ti", 0.9132, 0.0838, 0.293], ["O", 0.0024, 0.9637, 0.3815], ["O", 0.6556, 0.1428, 0.4833], ["O", 0.9744, 0.2424, 0.2856], ["Ti", 0.3752, 0.7418, 0.0401], ["Ti", 0.1073, 0.9798, 0.5123], ["La", 0.451, 0.4988, 0.2081], ["N", 0.6746, 0.9885, 0.6622], ["N", 0.3278, 0.3562, 0.7221], ["O", 0.6737, 0.7228, 0.6151], ["Ti", 0.9972, 0.9901, 0.0325], ["O", 0.6992, 0.4191, 0.4181], ["N", 0.0255, 0.8039, 0.5601], ["O", 0.1462, 0.9052, 0.0715], ["Ti", 0.9286, 0.4088, 0.6878]]}, "run_times": ["r²SCAN and HSE06 on the channel's crystal in our DFT code (8 atoms): 8 s on 16 vCPUs (Intel Xeon).", "melt, quench and vibrations of the glass with PET-MAD, 6 runs (109 atoms): 1,960 to 2,066 s each on 4 vCPUs (AMD EPYC).", "r²SCAN relaxation of the glass in our DFT code, 6 runs (109 atoms): 260 to 819 s each on 16 vCPUs (AMD EPYC, Intel Xeon).", "levels of the glass in our DFT code, once with HSE06 and twice with dielectric-dependent PBE0, 6 runs (109 atoms): 395 to 1,138 s each on 16 vCPUs (AMD EPYC, Intel Xeon).", "melt and quench of the insulator on the channel with PET-MAD, 10 runs (277 atoms): 1,145 to 2,406 s each on 16 vCPUs (AMD EPYC).", "r²SCAN relaxation of the stack in our DFT code, 10 runs (373 atoms): 278 to 535 s each on 16 vCPUs (AMD EPYC, Intel Xeon)."]}